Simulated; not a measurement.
{"formula": "Th2PON", "space_group": "P3m1", "property": "band gap", "method": {"name": "HSE06, without phonons or spin–orbit coupling, but for the values that name the coupling", "program": "dft", "known_error": "In our tests on 150 semiconductors to which it gave 1 to 4 eV, HSE06 missed the measured gap by 0.3 eV on average, and was up to about 1 eV too narrow in ionic ones."}, "notes": ["The change that spin–orbit coupling makes to the gap is from HSE06 made self-consistent with it.", "In our tests on 16 gaps under 4 eV, HSE06 with the coupling was 0.2 eV narrower than measured on average, and it can be 1 eV narrower in an ionic crystal."], "values": {"band_gap_eV": 1.99, "gap_type": "indirect", "valence_top_at": "A", "conduction_bottom_at": "Γ", "least_direct_gap_eV": 2.18, "least_direct_gap_at": "Γ", "band_gap_with_spin_orbit_eV": 1.89, "least_direct_gap_with_spin_orbit_eV": 2.12}, "structure": {"cell": {"a": 4.034, "c": 6.865}, "sites": [["Th", "1a", 0, 0, 0], ["Th", "1b", "1/3", "2/3", 0.4452], ["P", "1c", "2/3", "1/3", 0.714], ["O", "1a", 0, 0, 0.3533], ["N", "1b", "1/3", "2/3", 0.1027]], "relaxed_in": "r²SCAN", "starting_structure": "a calculated one from the Materials Project"}, "ground_state": {"method": "r²SCAN", "program": "dft", "energy_above_hull_meV_per_atom": 0, "band_gap_eV": 1.58, "band_gap_with_spin_orbit_eV": 1.5, "magnetic_order": "none"}, "run_times": {"this_property": ["HSE06 single point with band energies, 2 runs (5 atoms): 5 s (48 k-points, bands at 1 k-point) and 10 s (144 k-points, bands at 2 k-points) on 16 vCPUs (AMD EPYC).", "HSE06+SOC single point with band energies (5 atoms, 48 k-points, bands at 1 k-point): 22 s on 16 vCPUs (AMD EPYC).", "Together these used 9.9 vCPU-minutes."]}}